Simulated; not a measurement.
{"formula": "ScAuSi", "space_group": "P-6m2", "property": "vacancy", "of": {"defect": "Au vacancy", "charge": 0}, "method": {"name": "r²SCAN supercell, relaxed in a fixed cell", "program": "dft", "known_error": "In 25 pure metals the vacancy's energy was 0.3 eV from the measured one on average and up to 1.1 eV off; no alloy or metallic compound was checked, and of magnetic compounds only two oxides, whose O vacancies were 0.3 and 0.9 eV too high."}, "notes": ["It is in a supercell of 48 atoms that repeats every 10.0 Å.", "In the compound the chemical potential of Au is at most its element's, and wherever it is lower, the vacancy costs less by as much.", "The values leave out spin–orbit coupling."], "caution": "Some of these results are doubtful; see the notes after them.", "values": {"formation_energy_with_its_atom_put_in_its_element_eV": 2.01, "the_same_with_no_atom_moved_eV": 2.31, "element_as": "fcc Au (space group Fm-3m)", "change_of_net_moment_muB": 0.0}, "structure": {"cell": {"a": 4.222, "c": 6.87}, "sites": [["Sc", "1a", 0, 0, 0], ["Sc", "1b", 0, 0, 0.5], ["Au", "2h", "1/3", "2/3", 0.2146], ["Si", "2i", "2/3", "1/3", 0.296]], "relaxed_in": "r²SCAN", "starting_structure": "a measured one from the Crystallography Open Database"}, "ground_state": {"method": "r²SCAN", "program": "dft", "energy_above_hull_meV_per_atom": 0, "magnetic_order": "none"}, "notes_on_the_results": {"notes": ["The energy with no atom moved is rough, since it adds the gain by relaxing as found on the relaxation's coarser k-points.", "Relaxing moves the nearest atoms: 3 Si by 0.03 Å inwards; 3 Sc by 0.19 Å inwards; 1 Au by 0.01 Å inwards.", "The defect shifts the Fermi level of so small a cell, so the energy can lie 0.5 eV above a lone defect's.", "The final run's finer k-points lowered the vacancy's energy by 0.13 eV, which is included. A learned potential (PET-OMat) gave DFT its first guess, and found no other low minimum by pushing the atoms around this vacancy.", "The remaining notes are on the crystal's structure and ground state.", "Spin–orbit coupling takes the ground state's density of states at the Fermi level from 0.12 to 0.15 per eV per atom."]}, "run_times": {"this_property": ["The learned potential PET-OMat, relaxations of a supercell with a vacancy (47 atoms, 1 defect position): 52 s on 16 vCPUs (AMD EPYC).", "r²SCAN relaxation in a fixed cell, 2 runs (16 k-points): 25 s (48 atoms, 4 steps) and 39 s (47 atoms, 6 steps) on 16 vCPUs (AMD EPYC).", "r²SCAN single point, 4 runs (47 atoms): from 19 s (16 k-points) to 2.1 min (6×6×6 k-mesh) on 16 vCPUs (AMD EPYC), summing to 3.6 min.", "r²SCAN single point, 2 runs (6 atoms): 9 s (128 k-points) and 33 s (1,728 k-points) on 4 vCPUs (AMD EPYC).", "Together these used 92 vCPU-minutes.", "Its runs, timed or not, include those on the perfect crystal, but not any shared ones behind its element's energy."]}}